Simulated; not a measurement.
{"formula": "Nb2Pd8Pt", "space_group": "C2/m", "property": "relaxed structure and formation energy", "method": {"name": "r²SCAN", "program": "dft", "known_error": "On alloys and other crystals with few anions or none in our tests, it missed measured formation enthalpies by 0.05 eV per atom and volumes by 1.5% on average. Its competing phases and elements may have used any of our builds. Put on one zero, their energies agreed within 0.13 meV per atom in nine of ten, but about one magnetic run in fifty ended in another state."}, "notes": ["A learned potential took the relaxation's first steps, and DFT finished it. No distortion of lower symmetry was looked for, except any that an order of spins or orbitals brings, so the crystal may be unstable against one.", "The values with spin–orbit coupling rest on a further run, with no atom moved. All the others leave it out.", "The hull is built from a list of measured and predicted phases of these elements, in the same method. Most of those were relaxed by a learned potential and then loosely by DFT, which in a few left the potential's cell as it was.", "In our tests the cohesive energies of 22 transition metals missed by 0.4 eV per atom on average, and a compound carries its elements' errors in proportion.", "The states at the Fermi level are averaged over about 0.1 eV.", "A label such as Pd1 counts that element's sites, in the structure's order.", "The formation energy is relative to bcc Nb, fcc Pd (ferromagnetic in r²SCAN, unlike the real metal; the moments lower that metal by about 10 meV per Pd atom) and fcc Pt.", "Our list of phases has no other structure of this formula, so none was compared."], "values": {"formation_energy_eV_per_atom": -0.4, "energy_above_hull_meV_per_atom": 16, "cohesive_energy_eV_per_atom": 5.07, "band_gap_eV": 0.0, "states_at_fermi_level_per_eV_per_atom": 0.64, "unenhanced_sommerfeld_coefficient_mJ_per_K2_per_mol_of_atoms": 1.5, "density_g_per_cm3": 12.19, "volume_Å3_per_atom": 15.26, "magnetic_order": "none", "formation_energy_with_spin_orbit_eV_per_atom": -0.397, "band_gap_with_spin_orbit_eV": 0.0, "states_at_fermi_level_with_spin_orbit_per_eV_per_atom": 0.64, "dimensions_of_bonding": 3, "is_polar": false, "nearest_neighbours_Å": {"Nb–Pd": 2.73, "Pd–Pd": 2.74, "Pd–Pt": 2.74}, "neighbours": {"Nb": "10 Pd at 2.73 to 2.80 Å and 2 Pt at 2.79 Å [cuboctahedron]", "Pd1": "1 Pt at 2.75 Å, 9 Pd at 2.75 to 2.84 Å and 2 Nb at 2.76 Å [cuboctahedron]", "Pd2": "8 Pd at 2.75 to 2.81 Å, 3 Nb (1 at 2.79 and 2 at 2.80 Å) and 1 Pt at 2.80 Å [cuboctahedron]", "Pd3": "3 Nb (2 at 2.74 and 1 at 2.78 Å) and 9 Pd at 2.74 to 2.87 Å [cuboctahedron]", "Pd4": "2 Nb at 2.73 and 2.77 Å, 2 Pt at 2.74 Å and 8 Pd at 2.75 to 2.92 Å [cuboctahedron]", "Pt": "8 Pd (4 at 2.74, 2 at 2.75 and 2 at 2.80 Å) and 4 Nb at 2.79 Å [cuboctahedron]"}, "shortest_distances_of_other_pairs_Å": {"Nb–Nb": 3.92, "Pt–Pt": 3.92}, "lowest_mixture_of_other_formulas": [{"formula": "NbPd5", "space_group": "Cmmm", "share_of_atoms": 0.818, "formation_energy_eV_per_atom": -0.357, "structure_is_from": "Alexandria"}, {"formula": "NbPdPt2", "space_group": "Pmmn", "share_of_atoms": 0.182, "formation_energy_eV_per_atom": -0.683, "structure_is_by_analogy": true}], "energy_above_that_mixture_meV_per_atom": 16}, "structure": {"cell": {"a": 14.24, "b": 3.921, "c": 6.236, "beta": 105.46}, "sites": [["Nb", "4i", 0.3631, 0, 0.8153], ["Pd", "4i", 0.0893, 0, 0.4487], ["Pd", "4i", 0.1816, 0, 0.9071], ["Pd", "4i", 0.2691, 0, 0.3638], ["Pd", "4i", 0.4538, 0, 0.2608], ["Pt", "2a", 0, 0, 0]], "relaxed_in": "r²SCAN", "before_relaxation": {"source": "a calculated one from the Alexandria database", "space_group": "C2/m", "cell": {"a": 14.36, "b": 3.966, "c": 6.285, "beta": 105.43}, "sites": [["Nb", "4i", 0.3632, 0, 0.8158], ["Pd", "4i", 0.0893, 0, 0.4488], ["Pd", "4i", 0.1814, 0, 0.9073], ["Pd", "4i", 0.2691, 0, 0.3636], ["Pd", "4i", 0.4541, 0, 0.2612], ["Pt", "2a", 0, 0, 0]]}}, "notes_on_the_results": {"notes": ["The relaxed crystal is itself among the listed phases, one from Alexandria.", "No lower state came from starting with parallel or opposed spins."]}, "run_times": {"relaxation_and_ground_state": ["The learned potential PET-MAD, first guess at the structure, which DFT may not use (11 atoms): 14 s on 4 vCPUs (AMD EPYC).", "r²SCAN single point, 5 runs (11 atoms): from 12 s (200 k-points, light settings) to 20 s (240 k-points, light settings) on 4 vCPUs (AMD EPYC), summing to 83 s.", "r²SCAN single point, 9 runs: from 9 s (11 atoms, 200 k-points, spin-polarised, light settings) to 49 s (22 atoms, 120 k-points, spin-polarised, light settings) on 16 vCPUs (AMD EPYC), summing to 3.1 min.", "r²SCAN relaxation (11 atoms, 225 k-points, 5 steps): 12 s on 16 vCPUs (AMD EPYC).", "r²SCAN single point with band energies (11 atoms, 315 k-points, bands at 383 k-points): 12 s on 16 vCPUs (AMD EPYC).", "r²SCAN single point with density of states (11 atoms, 135 k-points, 1,080-point k-mesh for the density of states): 11 s on 16 vCPUs (AMD EPYC).", "r²SCAN+SOC single point with density of states (11 atoms, 135 k-points, 1,080-point k-mesh for the density of states): 69 s on 16 vCPUs (AMD EPYC).", "Together these used 83 vCPU-minutes."]}}